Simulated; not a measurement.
{"material": "amorphous SiO₂/largely crystalline HfO₂ with an oxide layer of 75% Ti and 25% Nb", "family": "dipole layers between amorphous silica and largely crystalline hafnia", "design": {"dopant": "Ti", "codopant": "Nb", "share": 25}, "added_cations_1e14_per_cm2": {"Nb": 1.81, "Ti": 5.44}, "method": "Learned potentials made this structure. NEP89 quenched the two films, and PET-MAD relaxed them, and then, with every mass set to 25 u, melted the middle of the stack at 5000 K, held it at 3200 K for 4.5 ps, cooled it to 1400 K in 9 ps and then to 100 K, and relaxed it. r²SCAN at 500 eV (PAW, Γ point, dipole correction) then relaxed it for up to 12 steps, towards 0.12 eV/Å. Atoms tagged 0 stayed where the potentials put them, and those tagged 2 moved as one body. The undoped stacks' and crystalline oxides' values were calculated beforehand in the DFT code, with the same PAW files. A threshold shift is the vacuum step of a blank, which is the same stack with a layer of HfO₂, less this stack's.", "check_against_measurements": "This method missed its check: for six elements, differences between mean shifts were 0.32 V off, where 0.25 was allowed and predicting no change gives 0.44. That supports a large change's direction, and not its size. The other quantities are unchecked. No measured shift was compared for Nb. Measured with Ti alone, in other stacks: about +0.25 V for 1 nm of its oxide (Maeng et al., Applied Physics Letters 96, 082905, 2010).", "limits": "There is no silicon channel, gate metal or fixed charge, and the layer was put at the interface by hand. The potentials have no explicit long-range electrostatics. PET-MAD's energies favour large dipoles more than r²SCAN's do, so it probably exaggerates differences between layers. The slab's free faces can set its gap. The melt's height is fixed by an assumed volume for each oxide, which the added thickness mostly repeats.", "note": "This is one small glass. Its step scatters from glass to glass by 0.6 to 1.2 V, depending on the layer, so only the mean of many is a prediction. A state's shares are as the DFT code divides it among the atoms, and another division would give other shares.", "zero_of_the_shifts": "The blank only adds HfO₂ to HfO₂, which should shift nothing, yet its vacuum step lies 0.26 ± 0.05 V from that of the stack with no layer, for an unknown cause. So the zero of these shifts is unsure by about that much, and those from the blank were mostly more negative than the measured ones. This layer's mean shift is negative from the blank and positive from the stack with no layer, so the calculation doesn't show which way it moves a threshold.", "threshold_shift_of_all_cells_V": {"mean": -0.107, "standard_error": 0.066, "cells": 125, "mean_from_the_stack_with_no_layer": 0.155}, "r2SCAN": {"vacuum_step_hafnia_less_silica_eV": -0.853, "slab_gap_eV": 2.32, "highest_filled_state_shares": {"O": 0.96, "Si": 0.0, "Hf": 0.04, "Ti": 0.0, "Nb": 0.0}, "lowest_empty_state_shares": {"O": 0.22, "Si": 0.01, "Hf": 0.01, "Ti": 0.74, "Nb": 0.02}, "threshold_shift_V": -0.424, "largest_force_left_eV_per_angstrom": 0.086, "dopants": {"Nb": {"effective_coordination_number": 4.7, "oxygen_bond_angstrom": 1.932, "share_of_its_oxygens_on_Si": 0.1, "share_of_its_oxygens_on_Hf": 0.8}, "Ti": {"effective_coordination_number": 4.36, "oxygen_bond_angstrom": 1.873, "share_of_its_oxygens_on_Si": 0.48, "share_of_its_oxygens_on_Hf": 0.43}}, "Si_O_Si_bridges": 41, "oxygens_on_one_Si": 14, "O_O_bonds": 0}, "structure_from_the_learned_potentials": {"cell_angstrom": [10.5, 10.5, 29.0], "elements": "O O O O O O Si O Si Si Si O O O O O Si Si Si O O O O O O Si Si Si O O O Si O O O O Si O O O O Si O O O O Si Si O O Si Si O O Si O O O O O Si Si Si Si O O O Si O O O Si O O Hf O O Hf Hf Hf O O O Hf O O O O Hf O O O Hf O O Hf O O O O Hf O Hf O O Hf O O O O O O Hf Hf Hf O Hf Hf O O O Hf Hf O Hf O O O Hf O Hf O O O O O O O O Hf Hf O O Hf Ti O O O Ti O Ti O Ti O Ti Ti O O Nb O O O O Nb O O O O O", "tags": "0100011001001011101011011001110111101000011011110111000011000001101010102222111211211221221221212221112212222111221111111222111212112121212222111111111111111111111111111", "positions_angstrom": [[2.609, 7.785, 8.239], [7.442, 2.892, 11.173], [5.663, 5.964, 8.456], [4.306, 8.141, 6.291], [8.296, 1.01, 6.128], [5.569, 8.306, 10.928], [9.427, 9.406, 12.026], [8.242, 5.737, 7.451], [5.286, 4.387, 8.39], [8.925, 3.505, 11.503], [10.488, 8.053, 6.405], [6.395, 3.799, 7.381], [3.316, 0.184, 13.023], [2.153, 3.563, 5.671], [5.297, 3.736, 9.878], [1.379, 9.771, 9.286], [2.145, 4.548, 11.867], [8.825, 5.439, 5.965], [1.294, 8.178, 9.039], [3.838, 4.085, 7.728], [5.191, 0.433, 10.6], [3.482, 5.446, 12.198], [0.274, 1.742, 5.961], [9.906, 10.364, 10.791], [3.083, 1.142, 15.254], [6.728, 1.001, 6.458], [0.624, 3.317, 6.205], [1.07, 7.188, 12.018], [7.668, 7.025, 9.733], [7.046, 2.647, 16.889], [6.477, 1.127, 8.086], [5.94, 0.067, 9.199], [2.394, 3.215, 12.813], [7.273, 9.704, 9.567], [5.029, 2.554, 12.306], [6.797, 8.0, 7.475], [0.706, 3.378, 9.398], [1.538, 8.068, 5.887], [9.853, 0.628, 8.156], [2.889, 5.972, 6.216], [6.051, 10.086, 6.034], [3.56, 6.621, 13.363], [1.0, 1.807, 9.693], [4.785, 4.361, 5.311], [10.459, 8.243, 12.491], [1.858, 4.155, 10.296], [2.262, 0.045, 14.341], [0.24, 0.394, 9.493], [9.567, 6.902, 5.667], [9.772, 3.687, 10.134], [7.129, 8.366, 10.475], [7.366, 5.267, 13.111], [9.976, 4.324, 5.635], [4.895, 9.647, 8.356], [7.15, 6.618, 8.268], [6.222, 2.207, 5.474], [0.918, 5.573, 12.29], [1.219, 7.357, 10.416], [7.487, 4.775, 5.202], [0.604, 3.731, 7.76], [3.409, 4.463, 6.194], [5.507, 8.925, 7.037], [6.265, 3.812, 5.76], [5.941, 3.514, 11.337], [2.367, 7.639, 12.879], [0.049, 7.833, 8.057], [9.626, 2.555, 12.631], [2.859, 7.511, 6.656], [8.684, 4.947, 12.214], [9.984, 9.557, 6.056], [9.057, 10.331, 13.281], [9.77, 0.587, 6.549], [8.872, 3.759, 21.784], [1.879, 9.01, 21.791], [7.123, 10.424, 22.269], [3.623, 1.364, 23.798], [10.423, 5.036, 20.141], [3.698, 9.773, 16.794], [1.754, 4.133, 19.55], [5.374, 2.511, 23.372], [6.106, 4.927, 12.152], [6.16, 9.862, 13.092], [3.628, 9.055, 23.749], [8.37, 1.007, 16.92], [1.948, 3.304, 15.893], [1.876, 6.288, 21.981], [7.125, 6.614, 23.793], [4.907, 9.087, 18.249], [7.124, 5.173, 22.268], [1.875, 3.76, 21.787], [0.492, 2.486, 19.909], [5.377, 3.757, 21.785], [3.624, 10.423, 22.273], [8.704, 1.444, 18.867], [8.874, 9.008, 21.787], [5.419, 4.422, 19.337], [0.126, 6.614, 23.796], [5.373, 1.036, 21.984], [7.125, 1.365, 23.794], [9.352, 4.099, 18.03], [8.983, 6.189, 18.981], [9.691, 9.922, 17.466], [8.873, 2.511, 23.369], [3.626, 3.806, 23.743], [4.228, 4.238, 17.333], [1.877, 7.759, 23.373], [1.875, 1.038, 21.983], [0.124, 1.366, 23.796], [3.626, 6.612, 23.794], [7.79, 1.354, 14.852], [8.122, 8.544, 11.705], [5.7, 2.5, 19.271], [0.124, 10.425, 22.272], [3.625, 5.173, 22.267], [8.796, 9.71, 19.419], [5.155, 9.602, 15.454], [5.448, 0.531, 19.209], [0.719, 8.578, 17.149], [7.399, 4.881, 19.935], [10.351, 7.8, 15.595], [3.584, 4.85, 20.079], [5.375, 7.76, 23.369], [1.875, 2.511, 23.371], [0.124, 9.056, 23.747], [6.552, 8.042, 17.567], [3.623, 0.329, 20.122], [7.098, 10.437, 20.23], [8.874, 1.035, 21.981], [1.773, 0.807, 19.523], [5.373, 9.008, 21.784], [8.769, 6.748, 15.392], [7.811, 7.88, 19.22], [5.375, 6.285, 21.979], [1.931, 10.143, 17.899], [7.122, 9.057, 23.744], [0.854, 0.691, 13.946], [7.125, 3.808, 23.745], [2.814, 7.548, 17.191], [0.122, 3.807, 23.742], [0.124, 5.175, 22.269], [8.875, 7.76, 23.372], [8.875, 6.287, 21.981], [0.117, 10.3, 20.138], [9.108, 3.142, 19.78], [9.656, 1.372, 13.992], [10.4, 7.544, 18.622], [7.494, 6.744, 13.751], [10.01, 5.043, 15.353], [6.11, 8.509, 14.46], [4.77, 2.859, 14.976], [3.735, 2.192, 13.511], [8.058, 6.342, 17.192], [6.653, 2.784, 15.208], [7.345, 4.286, 14.426], [3.439, 2.616, 16.735], [4.875, 9.672, 11.958], [7.127, 10.135, 17.777], [3.413, 5.947, 14.854], [0.239, 3.889, 16.528], [1.322, 4.934, 17.779], [2.469, 2.497, 18.449], [4.391, 1.07, 17.424], [2.2, 9.28, 15.332], [4.008, 6.192, 16.723], [9.95, 2.111, 15.967], [5.359, 6.277, 18.252], [7.555, 8.433, 15.706], [5.424, 7.131, 15.953], [4.8, 7.66, 13.353]]}, "structure_after_r2SCAN": {"cell_angstrom": [10.5, 10.5, 29.0], "elements": "O O O O O O Si O Si Si Si O O O O O Si Si Si O O O O O O Si Si Si O O O Si O O O O Si O O O O Si O O O O Si Si O O Si Si O O Si O O O O O Si Si Si Si O O O Si O O O Si O O Hf O O Hf Hf Hf O O O Hf O O O O Hf O O O Hf O O Hf O O O O Hf O Hf O O Hf O O O O O O Hf Hf Hf O Hf Hf O O O Hf Hf O Hf O O O Hf O Hf O O O O O O O O Hf Hf O O Hf Ti O O O Ti O Ti O Ti O Ti Ti O O Nb O O O O Nb O O O O O", "tags": "0100011001001011101011011001110111101000011011110111000011000001101010102222111211211221221221212221112212222111221111111222111212112121212222111111111111111111111111111", "positions_angstrom": [[2.609, 7.785, 8.239], [7.584, 3.176, 11.053], [5.663, 5.964, 8.456], [4.306, 8.141, 6.291], [8.296, 1.01, 6.128], [5.612, 8.404, 10.858], [9.454, 9.539, 12.012], [8.242, 5.737, 7.451], [5.286, 4.387, 8.39], [9.032, 3.833, 11.41], [10.488, 8.053, 6.405], [6.395, 3.799, 7.381], [3.415, 0.44, 12.884], [2.153, 3.563, 5.671], [5.296, 3.768, 9.88], [1.444, 9.881, 9.135], [2.275, 4.791, 11.755], [8.825, 5.439, 5.965], [1.299, 8.275, 8.996], [3.838, 4.085, 7.728], [5.178, 0.543, 10.521], [3.554, 5.774, 12.078], [0.274, 1.742, 5.961], [10.039, 10.395, 10.762], [3.151, 1.481, 15.066], [6.728, 1.001, 6.458], [0.624, 3.317, 6.205], [1.047, 7.35, 12.013], [7.686, 7.067, 9.718], [7.177, 3.07, 16.661], [6.477, 1.127, 8.086], [5.939, 0.081, 9.178], [2.588, 3.459, 12.668], [7.308, 9.76, 9.499], [5.302, 2.711, 12.32], [6.797, 8.0, 7.475], [0.787, 3.498, 9.384], [1.538, 8.068, 5.887], [9.853, 0.628, 8.156], [2.889, 5.972, 6.216], [6.051, 10.086, 6.034], [3.602, 6.948, 13.252], [0.995, 1.918, 9.715], [4.785, 4.361, 5.311], [10.375, 8.299, 12.567], [1.969, 4.312, 10.209], [2.346, 0.349, 14.164], [0.301, 0.479, 9.455], [9.567, 6.902, 5.667], [9.888, 3.971, 10.061], [7.169, 8.44, 10.424], [7.429, 5.584, 12.965], [9.976, 4.324, 5.635], [4.895, 9.647, 8.356], [7.15, 6.618, 8.268], [6.222, 2.207, 5.474], [1.002, 5.723, 12.233], [1.173, 7.576, 10.426], [7.487, 4.775, 5.202], [0.604, 3.731, 7.76], [3.409, 4.463, 6.194], [5.507, 8.925, 7.037], [6.265, 3.812, 5.76], [6.07, 3.707, 11.286], [2.336, 7.888, 12.826], [0.049, 7.833, 8.057], [9.756, 2.874, 12.507], [2.859, 7.511, 6.656], [8.763, 5.285, 12.085], [9.984, 9.557, 6.056], [9.126, 10.558, 13.203], [9.77, 0.587, 6.549], [9.03, 4.376, 21.499], [2.038, 9.627, 21.506], [7.281, 11.041, 21.985], [3.781, 1.981, 23.514], [10.575, 5.586, 19.858], [3.821, 10.238, 16.622], [1.893, 4.681, 19.281], [5.532, 3.128, 23.087], [6.18, 5.173, 12.01], [6.25, 10.126, 12.898], [3.786, 9.672, 23.465], [8.52, 1.455, 16.704], [2.077, 3.714, 15.684], [2.034, 6.905, 21.697], [7.284, 7.232, 23.509], [5.05, 9.577, 18.065], [7.282, 5.791, 21.983], [2.033, 4.377, 21.502], [0.631, 3.037, 19.675], [5.536, 4.374, 21.5], [3.782, 11.04, 21.988], [8.876, 1.936, 18.623], [9.032, 9.625, 21.503], [5.571, 4.917, 19.168], [0.284, 7.231, 23.511], [5.531, 1.654, 21.699], [7.283, 1.982, 23.509], [9.522, 4.554, 17.759], [9.119, 6.706, 18.761], [9.84, 10.394, 17.226], [9.032, 3.128, 23.084], [3.784, 4.423, 23.459], [4.377, 4.695, 17.157], [2.035, 8.376, 23.089], [2.033, 1.655, 21.698], [0.282, 1.983, 23.512], [3.785, 7.23, 23.51], [7.892, 1.689, 14.664], [8.153, 8.698, 11.642], [5.889, 3.012, 19.038], [0.283, 11.042, 21.987], [3.783, 5.791, 21.983], [8.966, 10.202, 19.19], [5.286, 10.06, 15.275], [5.612, 1.039, 18.974], [0.867, 9.044, 16.994], [7.569, 5.423, 19.676], [10.481, 8.225, 15.481], [3.71, 5.413, 19.811], [5.534, 8.377, 23.085], [2.033, 3.128, 23.087], [0.282, 9.673, 23.462], [6.674, 8.518, 17.383], [3.783, 0.884, 19.864], [7.276, 10.992, 19.967], [9.033, 1.652, 21.697], [1.928, 1.35, 19.29], [5.531, 9.625, 21.5], [8.903, 7.206, 15.173], [7.934, 8.374, 19.007], [5.534, 6.903, 21.694], [2.064, 10.652, 17.693], [7.28, 9.674, 23.459], [0.942, 0.96, 13.728], [7.283, 4.425, 23.461], [2.948, 8.005, 17.076], [0.28, 4.424, 23.458], [0.283, 5.792, 21.984], [9.034, 8.377, 23.088], [9.034, 6.904, 21.697], [0.261, 10.875, 19.878], [9.253, 3.642, 19.532], [9.752, 1.66, 13.826], [10.521, 8.115, 18.517], [7.483, 7.053, 13.622], [10.133, 5.494, 15.096], [6.188, 8.874, 14.334], [4.828, 3.222, 14.858], [3.881, 2.43, 13.404], [8.216, 6.806, 16.971], [6.734, 3.1, 14.995], [7.447, 4.588, 14.256], [3.588, 3.094, 16.527], [4.902, 9.798, 11.882], [7.27, 10.605, 17.552], [3.532, 6.299, 14.749], [0.363, 4.343, 16.27], [1.459, 5.447, 17.476], [2.61, 3.02, 18.241], [4.532, 1.55, 17.206], [2.323, 9.626, 15.197], [4.113, 6.635, 16.604], [10.089, 2.526, 15.69], [5.506, 6.759, 18.07], [7.676, 8.868, 15.496], [5.525, 7.582, 15.793], [4.776, 8.066, 13.233]]}, "run_times": ["melt and quench of 2 cells with the learned potential PET-MAD, 64 runs (169 atoms): 2,472 to 5,498 s each on 4 vCPUs (AMD EPYC, Intel Xeon).", "r²SCAN relaxation, 127 runs (169 atoms): 113 to 826 s each on 16 vCPUs (AMD EPYC, Intel Xeon).", "HSE06 single point, 4 runs (169 atoms): 507 to 950 s each on 16 vCPUs (AMD EPYC, Intel Xeon)."]}